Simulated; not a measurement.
{"formula": "HfCoIn", "space_group": "P-62m", "property": "a calculation that gave no result", "of": {"calculation": "magnetocrystalline anisotropy", "settings": {"functional": "r2SCAN", "self-consistent": false}}, "method": {"name": "magnetocrystalline anisotropy, for the crystal as relaxed in r²SCAN", "program": "dft"}, "notes": ["The remaining notes are on the crystal's structure and ground state.", "r²SCAN puts the magnetic metals Cr, Fe and Co too low in energy beside many of their compounds, so one that has been made can seem unstable, most of all where that element is among its competing phases.", "r²SCAN can give a metal moments that are too large, or that the real one lacks, and can choose the wrong order."], "caution": "The crystal's structure or ground state is in some doubt; see the notes after the results.", "structure": {"cell": {"a": 7.35, "c": 3.324}, "sites": [["Hf", "3f", 0.3975, 0, 0], ["Co", "1a", 0, 0, 0], ["Co", "2d", "1/3", "2/3", 0.5], ["In", "3g", 0.7311, 0, 0.5]], "relaxed_in": "r²SCAN", "starting_structure": "a calculated one from the Alexandria database"}, "ground_state": {"method": "r²SCAN", "program": "dft", "energy_above_hull_meV_per_atom": 81, "magnetic_order": "ferrimagnetic", "kind_of_order_is_decided_in_this_method": false}, "notes_on_the_results": {"notes": ["The anisotropy is not settled, since the spins' response to spin–orbit coupling comes out unstable. An unstable response may be the method's fault, or the calculated collinear order may be no minimum.", "The remaining notes are on the crystal's structure and ground state.", "Another structure of this formula, one from Alexandria in space group Cmcm, lies 10 meV per atom below the crystal.", "The magnetic order is undecided, since most of the net moment is that of Co spins, alone or in chains or layers, on which the other spins' couplings largely cancel, and no order was obtained that differs only in that these alternate."]}, "run_times": {"this_calculation": ["r²SCAN single point with force-theorem magnetic anisotropy, stopped by an error, 3 runs (9 atoms, 275 k-points, spin-polarised): 63 to 97 s each on 16 vCPUs (Intel Xeon), summing to 3.7 min."]}}